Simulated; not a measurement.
{"material": "amorphous Zn₅₂Ga₄₈ oxide", "family": "amorphous oxide semiconductors", "design": {"base": "Zn", "second": "Ga", "second_percent": 48, "third": null, "third_percent": 0, "fourth": null, "fourth_percent": 0}, "nominal_atomic_percent": {"Ga": 21.43, "O": 55.36, "Zn": 23.21}, "method": "One cell of this glass, which learned potentials quenched from the melt and DFT then relaxed. One cell's values scatter about the glass's. Springs kept the hot anions from pairing. So fast a quench leaves more disorder than a real glass has, and the composition may really crystallise or unmix. VASP then calculated the cells in r²SCAN+rVV10 at one k-point, without spin. A cell counts as relaxed if no force is over 0.15 eV/Å. A learned potential proposes how the ions follow a strain or a field, and directions in which it slides are pinned. That can leave one cell's modulus a fifth too high. The moduli are Voigt's averages, an upper bound. Neighbours are counted within 1.32 times the cation's usual distance to its three nearest anions, and their means are over the cations. The mean bond length averages each kind of bond's median. The formation energy is from the elements' crystals and molecules, whose runs had their own cutoff and k-meshes, with no correction. The electrons' responses are plain r²SCAN's. ε∞ is from our DFT code, by perturbation theory on a 3×3×3 mesh, with the cells as VASP had relaxed them. The ions' part of κ is VASP's, with Born charges from a finite field at one k-point. The spectrum is VASP's, of independent electrons on a 3×3×3 mesh, with the empty bands raised by HSE06's shift. Tauc's line is fitted where α is 30,000 to 200,000 per cm, and no gap is given where it ends well below the cells' lowest transitions. The index is at 633 nm, from our DFT code's ε∞, with that spectrum's dispersion.", "check_against_measurements": {"summary": "Against measurements on dense films and bulk glasses of oxides and oxynitrides, this method's mean error, and its root-mean-square error in a change, were: density 1% low and 5% (45 cases); Young's modulus 18% low and 21% (29 cases); index 1% high and 3% (34 cases); dielectric constant κ 3% low and 37% (76 cases); Tauc gap 13% low and 23% (31 cases, and 1 with no value). Over amorphous materials of all sorts, they were 1% high and 2% for 50 bond lengths, and 1% high and 13% for 53 coordination numbers. No formation energy or thermal conductivity was compared. Those cases had ε∞ from VASP's finite field at one k-point, so the index and κ with our DFT code's ε∞ haven't been compared with measurements.", "properties": {"density": {"bar": "met", "least_change_taken_as_resolved": "12%"}, "Young's modulus": {"bar": "missed, with an error in a change of 21% (23% among films), against a bar of 11% and 64% for predicting no change", "least_change_taken_as_resolved": "26%"}, "refractive index": {"bar": "missed, with an error in a change of 4.1% among films, against a bar of 3.5% and 19% for predicting no change", "least_change_taken_as_resolved": "7%"}, "dielectric constant κ": {"bar": "missed, with an error in a change of 37% (45% among films), against a bar of 15% and 90% for predicting no change", "least_change_taken_as_resolved": "57%"}, "mean bond length": {"bar": "missed, with an error in a change of 2.7% among films, against a bar of 2% and 22% for predicting no change", "least_change_taken_as_resolved": "4%"}, "mean coordination number": {"bar": "missed, with an error in a change of 13% (15% among films), against a bar of 10% and 69% for predicting no change", "least_change_taken_as_resolved": "17%"}}}, "atoms_in_the_cell": {"Ga": 22, "O": 57, "Zn": 24}, "density_g_per_cm3": 5.484, "youngs_modulus_gpa": 100.447, "mean_coordination": 4.37, "mean_bond_length_angstrom": 1.943, "formation_energy_ev_per_atom": -1.8, "static_dielectric_constant": 14.09, "refractive_index": 2.013, "bulk_modulus_gpa": 101.543, "shear_modulus_gpa": 37.617, "electronic_dielectric_constant": 3.895, "hse06_gap_between_levels_at_gamma_ev": 2.931, "failures": [], "structure_from_the_learned_potential": {"cubic_cell_side_angstrom": 10.771, "positions_angstrom": {"Ga": [[4.164, 1.347, 8.971], [0.987, 10.133, 5.617], [3.284, 5.749, 2.112], [2.825, 4.335, 4.82], [6.134, 6.166, 0.429], [6.811, 8.348, 5.569], [3.375, 1.032, 4.307], [8.813, 1.847, 6.952], [0.283, 9.484, 1.88], [0.947, 8.068, 8.329], [9.642, 7.762, 4.504], [1.431, 3.666, 0.213], [5.979, 0.322, 3.529], [9.269, 9.749, 9.946], [4.056, 1.493, 1.214], [3.412, 7.814, 9.651], [0.719, 4.724, 7.777], [8.072, 2.656, 4.063], [5.754, 5.14, 5.471], [3.215, 6.671, 6.948], [0.506, 2.631, 5.133], [0.629, 6.7, 0.711]], "O": [[2.76, 10.446, 5.353], [7.117, 5.207, 1.751], [9.565, 9.153, 0.842], [4.168, 4.768, 3.406], [9.755, 8.184, 8.886], [0.069, 3.202, 3.447], [0.496, 9.633, 7.352], [4.773, 3.112, 8.983], [0.468, 8.638, 4.702], [1.559, 7.487, 10.073], [6.21, 6.784, 4.585], [5.499, 2.38, 1.818], [6.823, 7.789, 0.758], [9.639, 6.078, 0.444], [8.575, 8.126, 5.968], [9.189, 3.062, 5.52], [1.849, 5.661, 3.936], [6.9, 5.412, 6.859], [6.836, 10.689, 1.872], [1.225, 4.024, 6.142], [4.389, 5.522, 0.535], [1.402, 6.492, 7.362], [1.779, 10.036, 1.038], [1.688, 5.232, 1.228], [2.416, 2.211, 0.774], [2.365, 1.035, 8.818], [10.492, 3.088, 0.505], [5.091, 1.521, 4.706], [0.566, 7.674, 2.279], [7.155, 2.612, 7.327], [7.656, 0.872, 4.273], [4.97, 0.345, 7.568], [0.194, 0.988, 5.869], [6.816, 4.077, 4.325], [10.448, 0.394, 9.801], [4.739, 0.577, 10.553], [5.783, 9.463, 4.497], [10.351, 0.138, 2.821], [4.404, 8.602, 0.1], [9.733, 5.242, 7.93], [1.788, 4.305, 9.28], [8.456, 8.292, 3.229], [6.993, 5.672, 9.58], [4.002, 5.043, 6.116], [9.36, 5.902, 4.432], [4.186, 6.391, 8.589], [3.467, 7.815, 5.535], [8.412, 2.681, 2.258], [6.015, 8.473, 7.254], [3.976, 0.22, 2.672], [8.28, 0.097, 7.133], [3.413, 7.59, 2.628], [2.412, 2.537, 4.486], [7.495, 10.156, 9.79], [7.825, 2.87, 10.354], [2.86, 8.595, 8.075], [10.196, 2.457, 8.022]], "Zn": [[4.708, 7.909, 3.978], [3.762, 4.641, 9.487], [8.703, 4.873, 6.336], [10.311, 1.934, 2.127], [6.663, 10.235, 8.094], [1.964, 7.574, 4.08], [0.686, 0.949, 7.928], [8.5, 10.295, 2.92], [3.957, 9.543, 6.712], [0.104, 5.05, 3.63], [9.332, 9.314, 7.234], [8.591, 7.588, 1.38], [5.864, 1.667, 6.391], [7.634, 6.004, 3.446], [3.421, 9.288, 1.594], [6.175, 6.711, 8.114], [1.591, 0.595, 10.508], [5.74, 4.012, 2.621], [6.124, 9.589, 0.311], [8.693, 4.182, 0.902], [6.683, 3.631, 8.927], [9.535, 2.166, 9.793], [8.961, 6.305, 9.323], [7.106, 1.683, 0.96]]}}, "structure_relaxed_by_dft": {"cubic_cell_side_angstrom": 10.673, "positions_angstrom": {"Ga": [[3.964, 1.208, 8.813], [0.902, 10.079, 5.473], [3.344, 5.726, 1.953], [2.757, 4.26, 4.697], [6.037, 6.446, 0.527], [7.08, 8.615, 5.565], [3.239, 1.052, 4.141], [8.612, 1.295, 6.299], [0.408, 9.43, 1.902], [1.163, 8.128, 8.303], [9.516, 7.667, 4.591], [1.387, 3.645, 0.17], [6.001, 0.387, 3.641], [9.214, 9.616, 10.075], [3.897, 1.436, 1.146], [3.616, 7.714, 9.516], [0.813, 4.774, 7.723], [8.257, 2.935, 3.894], [5.859, 5.074, 5.568], [3.238, 6.48, 6.744], [0.366, 2.709, 5.07], [0.744, 6.65, 0.625]], "O": [[2.677, 10.462, 5.325], [6.906, 5.085, 1.582], [9.364, 9.099, 1.159], [4.005, 4.647, 3.256], [9.899, 8.147, 9.036], [10.377, 3.308, 3.391], [0.478, 9.568, 7.242], [4.596, 2.968, 8.706], [0.455, 8.577, 4.544], [1.784, 7.345, 9.967], [6.228, 6.757, 4.767], [5.266, 2.562, 1.361], [6.798, 7.688, 1.729], [9.661, 6.018, 0.477], [8.63, 7.453, 6.208], [9.143, 3.139, 5.523], [1.631, 5.629, 4.182], [6.703, 4.961, 7.212], [6.841, 0.096, 1.991], [1.319, 3.798, 6.253], [4.323, 5.602, 0.362], [1.434, 6.518, 7.277], [1.869, 9.804, 0.882], [1.624, 5.13, 1.359], [2.203, 2.149, 0.865], [2.151, 1.19, 8.694], [10.307, 3.144, 0.333], [4.948, 1.719, 4.5], [0.757, 7.624, 2.182], [7.127, 2.271, 7.08], [7.714, 1.139, 4.41], [4.904, 0.319, 7.458], [10.567, 0.938, 5.548], [6.786, 4.126, 4.228], [10.29, 0.403, 9.93], [4.417, 0.386, 10.406], [5.619, 9.55, 4.658], [10.492, 0.286, 2.75], [4.797, 8.259, 0.112], [9.723, 4.963, 8.194], [1.86, 4.361, 9.232], [8.238, 8.878, 4.036], [7.083, 6.49, 9.668], [4.018, 4.902, 5.971], [9.225, 6.29, 3.373], [4.212, 6.318, 8.364], [3.414, 7.764, 5.461], [8.272, 2.629, 2.075], [5.97, 8.401, 7.127], [3.934, 0.195, 2.595], [7.998, 10.196, 6.722], [3.537, 7.51, 2.594], [2.174, 2.526, 4.219], [7.43, 9.975, 9.808], [7.632, 2.926, 10.101], [2.96, 8.775, 8.156], [9.667, 1.964, 7.756]], "Zn": [[4.807, 7.867, 4.016], [3.823, 4.59, 9.335], [8.487, 4.076, 7.045], [10.299, 2.004, 1.932], [6.529, 10.049, 8.126], [1.991, 7.498, 3.975], [0.529, 0.882, 7.829], [8.618, 10.479, 3.046], [4.014, 9.411, 6.527], [0.138, 5.147, 3.125], [9.293, 8.889, 7.295], [8.731, 7.352, 1.642], [5.571, 1.701, 6.26], [7.242, 6.055, 3.266], [3.565, 9.153, 1.444], [6.232, 6.721, 7.983], [1.532, 0.572, 10.404], [5.64, 3.86, 2.615], [6.384, 9.366, 0.676], [8.515, 4.205, 0.78], [6.468, 3.276, 8.633], [9.316, 2.13, 9.588], [8.971, 6.338, 9.29], [6.94, 1.758, 0.866]]}}, "run_times": ["r²SCAN response to a field in our DFT code, 4 runs (101 to 103 atoms): 26 to 33 s each on one H100."]}